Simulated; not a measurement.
{"formula": "C10H16O", "space_group": "P2_1", "property": "band gap", "method": {"name": "HSE06, without phonons or spin–orbit coupling, but for the values that name the coupling", "program": "dft", "known_error": "In our tests on crystals of molecules or rare-gas atoms, HSE06's gap was 2 to 4.6 eV narrower than our G₀W₀'s and 3.8 narrower than one measured band gap, though 0.3 above one edge of absorption."}, "notes": ["Coordinates of k are in the reciprocal axes of the conventional cell."], "values": {"band_gap_eV": 5.42, "gap_type": "indirect", "valence_top_at": "zone-boundary point k = (0.5, 0, −0.5)", "conduction_bottom_at": "zone-boundary point k = (0.5, 0, 0)", "least_direct_gap_eV": 5.46, "least_direct_gap_at": "zone-boundary point k = (0.5, 0, −0.5)", "band_gap_with_spin_orbit_eV": 5.42}, "structure": {"cell": {"a": 5.905, "b": 10.03, "c": 6.99, "beta": 91.87}, "sites": [["C", "2a", 0.0085, 0, 0.1378], ["C", "2a", 0.034, 0.1191, 0.276], ["C", "2a", 0.091, 0.0486, 0.469], ["C", "2a", 0.1229, 0.4946, 0.4391], ["C", "2a", 0.2236, 0.1308, 0.6182], ["C", "2a", 0.2337, 0.9306, 0.4019], ["C", "2a", 0.2436, 0.9395, 0.1858], ["C", "2a", 0.2474, 0.1845, 0.1977], ["C", "2a", 0.3171, 0.8148, 0.0853], ["C", "2a", 0.4003, 0.0633, 0.1574], ["H", "2a", 0.0088, 0.5307, 1.0119], ["H", "2a", 0.0754, 0.4346, 0.3138], ["H", "2a", 0.111, 0.6859, 0.7158], ["H", "2a", 0.1303, 0.4321, 0.8312], ["H", "2a", 0.1182, 0.2127, 0.6681], ["H", "2a", 0.2259, 0.4318, 0.5352], ["H", "2a", 0.2276, 0.5781, 0.3941], ["H", "2a", 0.1989, 0.7328, 0.107], ["H", "2a", 0.2022, 0.2375, 0.0652], ["H", "2a", 0.2685, 0.0674, 0.7407], ["H", "2a", 0.3286, 0.8318, 0.9314], ["H", "2a", 0.329, 0.256, 0.2946], ["H", "2a", 0.3794, 0.173, 0.5645], ["H", "2a", 0.4606, 0.0621, 0.0113], ["H", "2a", 0.4834, 0.7826, 0.1409], ["H", "2a", 0.4501, 0.5601, 0.7468], ["O", "2a", 0.3239, 0.8474, 0.505]], "relaxed_in": "r²SCAN+rVV10", "starting_structure": "a measured one from the Crystallography Open Database"}, "ground_state": {"method": "r²SCAN+rVV10", "program": "dft", "energy_above_hull_meV_per_atom": 94, "band_gap_eV": 4.12, "magnetic_order": "none"}, "notes_on_the_results": {"notes": ["Spin–orbit coupling doesn't change the gap in r²SCAN on this structure, and so is taken not to change HSE06's.", "The remaining notes are on the crystal's structure and ground state.", "Its volume ends 7% smaller than in the measured structure from which it began. The calculation leaves out thermal and zero-point expansion."]}, "run_times": {"this_property": ["HSE06 single point with band energies (54 atoms, 12 k-points, bands at 4 k-points): 25 s on 16 vCPUs (AMD EPYC).", "r²SCAN single point, 2 runs (54 atoms): 7 s (24 k-points) and 18 s (96 k-points) on 16 vCPUs.", "r²SCAN single point with band energies, 3 runs (54 atoms, 24 k-points): from 16 s (bands at 31 k-points) to 22 s (bands at 10 k-points) on 16 vCPUs, summing to 59 s.", "r²SCAN+SOC single point with band energies (54 atoms, 24 k-points, with a search for the band edges over many further k-points): 1.7 min on 16 vCPUs (AMD EPYC).", "Together these used 56 vCPU-minutes.", "Of these, the runs added for a study of the band edges with spin–orbit coupling (methods run: r²SCAN, r²SCAN+SOC) used 49 vCPU-minutes.", "A calculation may also rest on runs that weren't added for it."]}}